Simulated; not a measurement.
{"formula": "Fr2TcBr6", "space_group": "Fm-3m", "property": "electric field gradients and quadrupole couplings", "method": {"name": "r²SCAN+rVV10", "program": "dft", "known_error": "In our tests on 74 crystals, none a known magnet or with a U, 83 quadrupole couplings lay typically 10% from the measured ones, but small ones can be far off, and in four salts with nearly degenerate d orbitals Fe's Mössbauer splittings were mostly 1.6 to 3 times too large."}, "notes": ["The gradients are for atoms at rest. Vzz is the tensor's principal value of largest size. A coupling is the size of eQVzz/h, for the isotope's tabulated quadrupole moment Q (Stone, IAEA, INDC(NDS)-0833, 2021).", "We haven't compared a gradient at Fr with measurement, so the known error doesn't cover it.", "The gradients are those of the magnetic state, whose order, uneven filling of the orbitals or slight distortion can give a site a gradient or an asymmetry that the structure's symmetry forbids. Where it makes a site's atoms differ, the largest is given. An NQR line leaves out the hyperfine field of that order, which would split it.", "The values leave out spin–orbit coupling.", "The remaining notes are on the crystal's structure and ground state.", "Nearly all the compounds of Fr from which the hull is built are copies of like elements' compounds, so a missing competing phase is likelier than usual.", "Without a U, the gap in r²SCAN+rVV10 of a compound with moments on an open d shell can be several times too narrow.", "r²SCAN+rVV10 can choose the wrong magnetic order, or give one to a crystal that really has none."], "values": {"sites": {"Fr": {"Vzz_1e21_V_per_m2": 0.099, "asymmetry": 0.0}, "Tc": {"Vzz_1e21_V_per_m2": -0.006, "asymmetry": 0.0, "isotope": "99Tc", "quadrupole_coupling_size_MHz": 0.02, "highest_NQR_line_MHz": 0.003}, "Br": {"Vzz_1e21_V_per_m2": 32.4, "asymmetry": 0.0, "Vzz_axis": "along ⟨100⟩ (towards a neighbouring Tc)", "isotope": "79Br", "quadrupole_coupling_size_MHz": 242, "highest_NQR_line_MHz": 121}}}, "structure": {"cell": {"a": 10.757}, "sites": [["Fr", "8c", 0.25, 0.25, 0.25], ["Tc", "4a", 0, 0, 0], ["Br", "24e", 0.235, 0, 0]], "relaxed_in": "r²SCAN+rVV10", "starting_structure": "a guess, made by putting other elements into another crystal's structure, with its cell estimated from like compounds, by learned potentials and a fit to DFT's volumes"}, "ground_state": {"method": "r²SCAN+rVV10", "program": "dft", "energy_above_hull_meV_per_atom": 0, "magnetic_order": "antiferromagnetic"}, "notes_on_the_results": {"notes": ["Among the atoms of Br, Vzz lies along 3 different directions.", "By Löwdin's projections, Br's p orbital along the axis of Vzz holds 1.62 electrons, and the two across it 1.91 each on average. These counts move charge from anions to cations, so they compare only between sites with like neighbours, and to about 0.03 electron. In our tests such counts followed large changes of a gradient, but not always those of about 10%."]}, "run_times": {"this_property": ["r²SCAN+rVV10 single point with electric field gradients (18 atoms, 64 k-points, spin-polarised): 26 s on 16 vCPUs (Intel Xeon).", "r²SCAN+rVV10 single point (18 atoms, 64 k-points, spin-polarised): 35 s on 16 vCPUs (Intel Xeon).", "Together these used 16 vCPU-minutes."]}}